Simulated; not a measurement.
{"formula": "Tl2SnI4", "space_group": "Cmmm", "property": "orbital make-up of the electronic states", "method": {"name": "r²SCAN+rVV10, with Löwdin's projections of the states", "program": "our DFT code", "known_error": "In our tests on 61 crystals, our DFT code and VASP agreed within 0.05 eV on a centre and 1 point on a share nine times in ten, but another choice of orbitals often changes a share by 10 to 60% of itself, and typically moves a centre by 0.1 eV, or by 0.3 for an early metal's d and 0.7 for a metal's p."}, "notes": ["Our DFT code projects the states on free atoms' orbitals, made orthogonal by Löwdin's method, and our own script averages over energy, so counts and shares are approximate.", "A shell's centre is the mean energy of the middle 80% of its filled states, over all its element's atoms, and its marks are the means around their 10% and 90% points. Its count includes its share of the bonds, so a formally empty shell has one too.", "Energies are from the valence-band top, and states are counted down to −17 eV. A shell may have gaps between its marks, so its centre is a mean and needn't be a level. Weight in a distant band can pull a mark far out, and the centre too.", "The shares of the highest filled and the lowest empty state are means over any states that are degenerate with them. Those within 0.3 eV can differ, since a flatter band nearby can outweigh that state.", "The rest of the states lies in shells that aren't named, such as most elements' outer s, or in no orbital, as between the atoms.", "These states are calculated without spin–orbit coupling, which would split I 5p, Sn 5p and Tl 6p.", "The remaining notes are on the crystal's structure and ground state.", "Without spin–orbit coupling, the gap in r²SCAN+rVV10 of a halide of Tl or Pb is typically about 10% too narrow.", "With spin–orbit coupling a gap in r²SCAN+rVV10 is usually too narrow, so it needn't be nearer the real one than the gap without."], "values": {"filled_shells": {"Tl 6s": {"electrons_per_atom": 2.0, "centre_eV": -4.32, "lower_mark_eV": -5.5, "upper_mark_eV": -0.8}, "Tl 6p": {"electrons_per_atom": 1.0, "centre_eV": null, "lower_mark_eV": null, "upper_mark_eV": -1.4}, "Sn 5s": {"electrons_per_atom": 2.0, "centre_eV": -5.53, "lower_mark_eV": -7.4, "upper_mark_eV": -0.5}, "Sn 5p": {"electrons_per_atom": 1.6, "centre_eV": null, "lower_mark_eV": null, "upper_mark_eV": -2.3}, "I 5p": {"electrons_per_atom": 5.2, "centre_eV": -2.01, "lower_mark_eV": -3.9, "upper_mark_eV": -0.7}}, "shares_within_0.3_eV_of_the_valence_band_top_percent": {"I 5p": 64, "Tl 6s": 32, "Tl 6p": 3, "the rest": 1}, "shares_within_0.3_eV_of_the_conduction_band_bottom_percent": {"Sn 5p": 53, "Tl 6p": 26, "I 5p": 9, "the rest": 12}, "shares_of_the_highest_filled_state_percent": {"I 5p": 64, "Tl 6s": 35, "the rest": 1}, "shares_of_the_lowest_empty_state_percent": {"Tl 6p": 74, "Sn 5p": 9, "I 5p": 2, "the rest": 16}}, "structure": {"cell": {"a": 10.121, "b": 13.722, "c": 4.631}, "sites": [["Tl", "4e", 0.25, 0.25, 0], ["Sn", "2c", 0.5, 0, 0.5], ["I", "4g", 0.2791, 0, 0], ["I", "4j", 0, 0.2661, 0.5]], "relaxed_in": "r²SCAN+rVV10", "starting_structure": "a calculated one from the Alexandria database"}, "ground_state": {"method": "r²SCAN+rVV10", "program": "our DFT code", "energy_above_hull_meV_per_atom": 50, "magnetic_order": "none"}, "notes_on_the_results": {"notes": ["Part of Tl 6p lies far down, among the s bands, which pull its lower mark down to −12.4 eV, and can pull its centre too, which comes out at −3.93 eV, so neither is given as a value.", "Part of Sn 5p lies far down, among the s bands, which pull its lower mark down to −10.5 eV, and can pull its centre too, which comes out at −3.50 eV, so neither is given as a value."]}, "run_times": {"this_property": ["Our DFT code, r²SCAN+rVV10 single point with density of states (7 atoms, 54 k-points, 588-point k-mesh for the density of states): 34 s on 16 vCPUs (Intel Xeon)."]}}